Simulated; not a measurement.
{"material": "amorphous Ge₂₈Sb₇Si₆Te₅₉", "family": "selector and phase-change alloys", "design": {"base": "Te", "second": "Ge", "second_percent": 28, "third": "Sb", "third_percent": 7, "fourth": "Si", "fourth_percent": 6}, "nominal_atomic_percent": {"Ge": 28.0, "Sb": 7.0, "Si": 6.0, "Te": 59.0}, "method": "One cell of this glass, which learned potentials quenched from the melt and DFT then relaxed. One cell's values scatter about the glass's. The melts were cooled under a load, which was chosen to bring six trial glasses near their measured densities. So fast a quench leaves more disorder than a real glass has, and the composition may really crystallise or unmix. The cells were relaxed in r²SCAN+rVV10 at one k-point, without spin, first by VASP and then more tightly by our DFT code, which moved this cell's atoms by up to 1.24 Å. The density, the neighbours, the spectrum and HSE06's levels are our DFT code's, of the cells as it left them. The moduli, the formation energy and any dielectric constant are VASP's, of the cells as VASP had left them. A cell counts as relaxed if no force is over 0.15 eV/Å. A learned potential proposes how the ions follow a strain or a field, and directions in which it slides are pinned. That can leave one cell's modulus a fifth too high. The moduli are Voigt's averages, an upper bound. Neighbours are counted within 0.4 Å of the sum of their covalent radii but not across four-membered rings, and their means are over the atoms. The mean bond length averages each kind of bond's median. The formation energy is from the elements' crystals and molecules, whose runs had their own cutoff and k-meshes, with no correction. The electrons' responses are plain r²SCAN's. The spectrum is our DFT code's, of independent electrons on a 2×2×2 mesh, with the empty bands raised by HSE06's shift. Tauc's line is fitted where α is 100,000 to 400,000 per cm. The index is at 1550 nm, from that spectrum alone. The index leaves out the defects' absorption, below the Tauc gap or under 0.25 eV in r²SCAN. From that cut up to the foot of the range of Tauc's fit, or to 0.2 eV above the cut if that is higher, ε₂ is capped by a curve of Tauc's form, (1 − cut/E)², which is scaled to meet the spectrum there, so that ε₂ falls to zero with no step. That shape is a choice. The cut, and the share of ε₂ that the cap keeps, are the whole glass's. A nearly gapless cell's index can be a fifth from the others'. In plain r²SCAN this cell's gap is 0.32 eV at Γ, but 0.08 eV on the spectrum's mesh, so a gap at Γ overstates its band gap.", "check_against_measurements": {"summary": "Against measurements on chalcogenide films and glasses, this method's mean error, and its root-mean-square error in a change, were: density 3% low and 4% (32 cases, and 1 with no value); Young's modulus 14% low and 20% (32 cases); index 7% high and 11% (18 cases); dielectric constant κ 4% high and 24% (8 cases, and 2 with no value); Tauc gap 22% low and 29% (27 cases). Over amorphous materials of all sorts, they were 1% high and 2% for 50 bond lengths, and 1% high and 13% for 53 coordination numbers. Between like materials the Tauc gap did no better than predicting no change. There were too few cases to judge dielectric constant κ. No formation energy or thermal conductivity was compared. The check didn't have the cap on the spectrum, or our DFT code's relaxation, spectra and levels, so the errors with those are untested.", "properties": {"density": {"bar": "met", "least_change_taken_as_resolved": "10%"}, "Young's modulus": {"bar": "missed, with an error in a change of 20%, against a bar of 13% and 44% for predicting no change", "least_change_taken_as_resolved": "22%"}, "refractive index": {"bar": "missed, with an error in a change of 11%, against a bar of 3.5% and 22% for predicting no change", "least_change_taken_as_resolved": "13%"}, "mean bond length": {"bar": "missed, with an error in a change of 2.7% among films, against a bar of 2% and 22% for predicting no change", "least_change_taken_as_resolved": "4%"}, "mean coordination number": {"bar": "missed, with an error in a change of 13% (15% among films), against a bar of 10% and 69% for predicting no change", "least_change_taken_as_resolved": "17%"}}, "failed": {"Tauc gap, between like materials": "an error in a change of 29%, against a bar of 9% and 24% for predicting no change"}}, "atoms_in_the_cell": {"Ge": 28, "Sb": 8, "Si": 6, "Te": 59}, "density_g_per_cm3": 5.274, "youngs_modulus_gpa": null, "mean_coordination": 2.792, "mean_bond_length_angstrom": 2.706, "formation_energy_ev_per_atom": 0.044, "refractive_index": 4.214, "tauc_gap_ev": 0.582, "bulk_modulus_gpa": null, "shear_modulus_gpa": null, "hse06_gap_between_levels_at_gamma_ev": 0.443, "failures": ["It gave no response to a field. As VASP had left it, its gap in r²SCAN is under 0.25 eV, which is too narrow for a finite field."], "structure_from_the_learned_potential": {"cubic_cell_side_angstrom": 14.798, "positions_angstrom": {"Ge": [[5.035, 5.271, 4.101], [8.746, 4.847, 13.133], [7.33, 3.884, 6.743], [9.502, 13.538, 13.274], [14.156, 5.354, 7.507], [14.495, 8.337, 0.1], [4.398, 4.048, 0.481], [2.305, 11.718, 11.968], [7.763, 8.457, 13.524], [4.508, 10.047, 3.252], [3.003, 7.636, 5.987], [6.603, 8.037, 11.012], [8.249, 13.239, 7.769], [3.9, 10.337, 8.935], [12.009, 1.08, 10.178], [3.426, 7.944, 2.256], [12.227, 13.139, 7.608], [11.537, 3.715, 10.435], [4.777, 3.659, 11.157], [14.499, 11.444, 9.96], [11.028, 8.367, 14.757], [7.783, 6.065, 9.971], [0.178, 12.594, 0.52], [10.678, 8.67, 4.867], [12.934, 2.241, 6.699], [3.446, 1.831, 6.289], [13.728, 0.033, 0.977], [5.332, 7.242, 7.09]], "Sb": [[10.129, 2.216, 1.484], [5.032, 13.171, 5.215], [2.203, 5.887, 12.512], [13.538, 4.847, 14.722], [10.378, 12.861, 3.996], [6.08, 13.45, 11.193], [6.456, 1.776, 3.238], [8.222, 9.51, 9.263]], "Si": [[6.757, 1.13, 13.492], [11.925, 6.013, 6.885], [12.136, 1.2, 4.662], [2.105, 13.943, 3.23], [7.729, 10.166, 2.447], [13.749, 9.053, 6.862]], "Te": [[2.967, 10.182, 5.489], [4.502, 13.837, 2.464], [13.631, 6.971, 12.825], [4.294, 7.62, 9.557], [2.651, 12.557, 14.344], [1.113, 1.138, 2.153], [12.677, 2.733, 2.716], [11.936, 11.64, 10.149], [3.924, 3.004, 3.131], [10.949, 3.405, 13.711], [13.305, 13.844, 4.707], [6.346, 10.074, 0.323], [4.44, 1.436, 12.548], [6.224, 10.392, 7.511], [4.789, 10.867, 11.546], [14.084, 0.73, 8.527], [9.839, 9.931, 12.917], [5.073, 5.632, 12.841], [7.085, 3.508, 9.956], [7.59, 12.59, 3.227], [13.524, 6.848, 2.011], [10.097, 11.533, 6.545], [8.673, 0.978, 11.864], [11.734, 8.206, 8.174], [7.102, 2.984, 0.347], [0.849, 7.519, 7.725], [5.383, 6.39, 1.442], [14.762, 11.278, 7.374], [3.54, 1.054, 8.896], [14.096, 1.284, 13.458], [4.804, 13.385, 8.47], [7.741, 4.266, 3.973], [13.29, 9.382, 4.451], [0.261, 3.575, 5.879], [1.242, 13.497, 10.401], [10.879, 3.8, 7.707], [13.386, 10.671, 14.503], [14.007, 4.75, 10.048], [0.97, 9.57, 11.282], [2.399, 3.966, 10.192], [2.087, 6.35, 3.868], [6.095, 0.955, 6.011], [1.665, 4.048, 14.564], [10.245, 9.805, 2.28], [8.528, 12.184, 10.301], [9.644, 0.78, 4.677], [6.768, 13.527, 14.253], [2.25, 14.069, 5.758], [10.121, 6.269, 11.12], [8.241, 6.494, 7.415], [8.927, 6.639, 0.391], [2.307, 8.387, 14.683], [0.992, 11.723, 2.838], [11.188, 5.968, 4.529], [4.712, 4.577, 6.896], [12.478, 14.144, 12.126], [10.274, 0.334, 8.281], [6.705, 8.632, 4.125], [10.667, 14.324, 0.832]]}}, "structure_relaxed_by_dft": {"cubic_cell_side_angstrom": 14.993, "positions_angstrom": {"Ge": [[5.07, 5.155, 3.946], [9.012, 4.4, 13.391], [7.21, 3.409, 6.64], [9.562, 14.252, 12.558], [14.106, 5.745, 7.355], [0.054, 8.691, 0.105], [4.697, 4.218, 0.429], [2.533, 11.873, 11.777], [7.98, 8.365, 13.539], [4.747, 9.916, 3.624], [2.904, 7.415, 6.09], [6.467, 7.875, 11.211], [8.31, 13.618, 8.111], [4.028, 10.182, 9.113], [11.838, 1.437, 10.66], [3.727, 8.059, 2.111], [12.222, 13.733, 8.193], [11.509, 3.994, 9.96], [4.374, 3.434, 11.665], [14.577, 11.593, 10.233], [11.26, 8.263, 14.849], [7.397, 5.655, 10.247], [0.642, 12.624, 0.487], [10.645, 9.21, 4.719], [12.859, 2.543, 6.786], [3.435, 1.512, 6.447], [14.5, 14.832, 0.753], [5.531, 7.318, 7.047]], "Sb": [[10.648, 1.71, 1.232], [5.49, 12.469, 4.338], [2.09, 6.006, 12.824], [13.91, 5.299, 0.476], [10.882, 12.94, 4.559], [5.815, 13.258, 11.342], [6.516, 1.659, 3.281], [8.28, 9.139, 9.44]], "Si": [[6.839, 1.244, 13.709], [11.919, 6.411, 6.634], [12.102, 1.308, 4.844], [2.233, 14.069, 3.442], [7.973, 10.114, 2.31], [13.672, 9.555, 6.876]], "Te": [[3.107, 10.023, 5.658], [4.521, 14.145, 2.31], [14.04, 7.072, 13.223], [4.297, 7.44, 9.447], [2.918, 12.656, 14.275], [0.763, 0.997, 2.741], [12.519, 2.966, 2.955], [12.071, 12.032, 10.601], [3.979, 2.891, 3.039], [11.403, 3.218, 13.929], [13.404, 14.195, 5.149], [6.576, 10.005, 0.222], [4.334, 1.352, 13.291], [6.44, 10.478, 7.819], [4.98, 10.505, 11.714], [13.9, 1.36, 8.874], [10.098, 9.822, 13.009], [5.065, 5.613, 12.985], [6.022, 3.372, 9.616], [7.956, 12.577, 3.013], [14.089, 7.541, 2.221], [10.274, 11.931, 7.149], [8.291, 1.506, 11.667], [11.602, 8.564, 7.998], [7.287, 3.03, 0.498], [0.568, 7.895, 7.524], [5.777, 6.497, 1.539], [14.803, 11.665, 7.632], [3.465, 0.848, 9.096], [14.885, 1.394, 13.73], [4.87, 13.431, 8.704], [7.821, 4.11, 4.061], [13.193, 10.192, 4.518], [14.979, 3.843, 5.857], [0.746, 13.894, 10.938], [10.771, 4.212, 7.329], [13.844, 10.959, 14.596], [13.813, 5.356, 9.902], [1.012, 9.688, 11.34], [1.93, 3.789, 10.901], [2.367, 6.394, 3.641], [6.105, 0.91, 6.115], [1.683, 4.471, 0.168], [10.473, 9.914, 2.011], [8.434, 12.464, 10.645], [9.711, 0.554, 4.709], [7.581, 13.952, 14.431], [2.503, 14.0, 5.929], [9.981, 5.863, 11.132], [8.059, 6.644, 7.867], [9.14, 6.537, 0.198], [2.675, 8.712, 14.783], [1.223, 11.833, 2.892], [11.146, 6.586, 4.291], [4.791, 4.694, 6.681], [13.34, 14.396, 12.371], [10.164, 0.632, 8.6], [7.066, 8.759, 4.266], [11.96, 14.191, 1.006]]}}, "structure_as_vasp_had_left_it": {"cubic_cell_side_angstrom": 14.922, "positions_angstrom": {"Ge": [[5.172, 5.495, 4.158], [8.978, 4.86, 13.253], [7.352, 3.82, 6.861], [9.637, 13.628, 13.325], [14.233, 5.437, 7.464], [14.712, 8.461, 0.108], [4.501, 4.362, 0.519], [2.312, 11.648, 12.05], [7.911, 8.493, 13.579], [4.552, 10.22, 3.473], [2.976, 7.502, 5.907], [6.578, 7.886, 11.109], [8.178, 13.25, 7.977], [3.954, 10.378, 8.878], [12.187, 1.199, 10.199], [3.522, 8.162, 2.219], [12.182, 13.365, 7.873], [11.584, 3.819, 10.463], [4.827, 3.649, 11.331], [14.594, 11.478, 10.032], [11.212, 8.451, 14.889], [7.841, 5.981, 10.044], [0.399, 12.508, 0.523], [10.639, 8.869, 4.93], [13.006, 2.302, 6.69], [3.399, 1.592, 6.274], [14.169, 14.732, 0.6], [5.396, 7.112, 6.99]], "Sb": [[10.383, 1.771, 1.214], [5.289, 13.028, 4.61], [2.186, 5.946, 12.568], [13.686, 4.977, 0.164], [10.519, 12.863, 4.342], [5.881, 13.467, 11.322], [6.35, 1.923, 3.22], [8.281, 9.575, 9.598]], "Si": [[6.91, 1.221, 13.717], [11.992, 6.099, 6.884], [12.059, 1.185, 4.748], [2.02, 14.054, 3.375], [7.814, 10.218, 2.437], [13.79, 9.173, 6.91]], "Te": [[2.981, 10.128, 5.622], [4.281, 14.301, 2.264], [13.711, 6.981, 13.059], [4.362, 7.688, 9.473], [2.8, 12.577, 14.403], [0.605, 1.037, 2.499], [12.341, 2.934, 2.9], [12.042, 11.783, 10.344], [3.868, 3.317, 3.11], [11.258, 3.426, 13.817], [13.235, 13.926, 4.838], [6.513, 10.161, 0.268], [4.561, 1.473, 12.79], [6.447, 10.516, 7.712], [4.764, 10.787, 11.584], [14.209, 0.826, 8.483], [9.977, 10.028, 13.042], [5.069, 5.75, 12.915], [7.108, 3.424, 10.096], [7.713, 12.725, 3.052], [13.538, 7.148, 2.081], [10.157, 11.613, 6.89], [8.944, 1.103, 12.224], [11.785, 8.287, 8.215], [7.183, 3.165, 0.396], [0.799, 7.589, 7.655], [5.567, 6.655, 1.48], [14.826, 11.385, 7.449], [3.556, 1.081, 8.943], [14.421, 1.313, 13.461], [4.99, 13.614, 8.599], [7.721, 4.309, 4.082], [13.246, 9.647, 4.533], [0.142, 3.698, 5.746], [1.239, 13.5, 10.587], [10.956, 3.873, 7.702], [13.576, 10.813, 14.52], [14.069, 4.831, 10.0], [0.935, 9.547, 11.296], [2.437, 3.95, 10.378], [1.938, 6.607, 3.625], [6.026, 0.776, 5.906], [1.739, 4.258, 14.786], [10.33, 9.891, 2.291], [8.431, 12.321, 10.628], [9.605, 0.637, 4.649], [7.006, 13.739, 14.489], [2.323, 13.99, 5.869], [10.153, 6.39, 11.199], [8.233, 6.433, 7.484], [9.117, 6.711, 0.339], [2.405, 8.513, 14.736], [1.045, 11.771, 2.925], [11.127, 6.18, 4.558], [4.723, 4.518, 6.947], [12.721, 14.287, 12.075], [10.231, 0.361, 8.558], [6.79, 8.843, 4.261], [11.561, 14.097, 0.883]]}}, "notes_on_the_results": {"why_null": "Values of youngs_modulus_gpa, bulk_modulus_gpa and shear_modulus_gpa that aren't known to be sound are left out."}, "run_times": ["melt and quench on a learned NEP in LAMMPS, and an anneal on PET-MAD-S 1.6, 6 runs (96 to 102 atoms): 1,219 to 1,561 s each on 4 vCPUs (AMD EPYC).", "r²SCAN+rVV10 relaxation in our DFT code, 6 runs (96 to 102 atoms): 80 to 558 s each on 8 vCPUs (AMD EPYC, Intel Xeon).", "r²SCAN optical spectrum and HSE06 levels in our DFT code, 6 runs (96 to 102 atoms): 134 to 397 s each on 16 vCPUs (AMD EPYC, Intel Xeon)."]}